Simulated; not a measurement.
{"formula": "BP3N6", "space_group": "P2_1/c", "property": "Bader charges", "method": {"name": "r²SCAN, with Bader's analysis of the density", "program": "our DFT code", "known_error": "In our tests on over 100 crystals, our DFT code's and VASP's mean charges of an element differed by 0.01 e in the median, and by about 0.3 e at most, in perchlorates, where our DFT code's match a calculation with all the electrons."}, "notes": ["Sites are numbered by element in the order of the structure's list, and are given only where an element's atoms differ by 0.05 e or more.", "A Bader charge is not an oxidation state: in a salt it's usually smaller, and in an alloy it also counts how the atoms share the space.", "Our own script averages the atoms' charges, and gives any maximum of the density on a bond between two like atoms of a non-metal or metalloid to those atoms.", "The remaining notes are on the crystal's structure and ground state.", "The gap in r²SCAN is typically 20 to 30% too narrow, by our tests."], "structure": {"cell": {"a": 5.045, "b": 4.551, "c": 17.39, "beta": 106.4}, "sites": [["B", "4e", 0.2147, 0.0911, 0.3766], ["P", "4e", 0.0441, 0.0947, 0.2058], ["P", "4e", 0.2157, 0.6133, 0.036], ["P", "4e", 0.4602, 0.0888, 0.1181], ["N", "4e", 0.0548, 0.5543, 0.7946], ["N", "4e", 0.0757, 0.0154, 0.443], ["N", "4e", 0.2255, 0.068, 0.8578], ["N", "4e", 0.2878, 0.5559, 0.5372], ["N", "4e", 0.3298, 0.0498, 0.1902], ["N", "4e", 0.4909, 0.0566, 0.5947]], "relaxed_in": "r²SCAN", "starting_structure": "a calculated one from the Open Quantum Materials Database"}, "values": {"mean_charges_e": {"B": 2.31, "P": 3.64, "N": -2.2}, "charges_of_unlike_sites_e": {"P1": 3.64, "P2": 3.61, "P3": 3.67}, "mean_basin_volumes_Å3": {"B": 1.5, "P": 3.3, "N": 14.0}}, "ground_state": {"method": "r²SCAN", "program": "our DFT code", "energy_above_hull_meV_per_atom": 11, "magnetic_order": "none"}, "run_times": {"this_property": ["Our DFT code, r²SCAN single point with Bader charges (40 atoms, 112 k-points): 34 s on 16 vCPUs (AMD EPYC)."]}}